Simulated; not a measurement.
{"formula": "K2Cu2PdBr6", "space_group": "C2/m", "property": "effective masses", "method": {"name": "r²SCAN+rVV10 without spin–orbit coupling or phonons, as the bare bands' conductivity masses, averaged over each edge's carriers at 300 K", "program": "The DFT code and BoltzTraP2 26.3.1"}, "notes": ["A carrier's mass is the harmonic mean over directions.", "The distance to the next band is the least at one k-point, among the states within 0.1 eV of the edge.", "Values are capped at 50 mₑ. A heavier mass is only rough, and the interpolation's noise can make it far too light.", "Coordinates of k are in the reciprocal axes of the conventional cell.", "The remaining notes are on the crystal's structure and ground state.", "r²SCAN binds monovalent Cu in halides too weakly against divalent Cu and the metal, by 0.3 to 0.5 eV for each Cu atom in our tests against measurement. So it makes the real CuCl, CuBr and CuI unstable, and halides with less Cu too stable.", "r²SCAN+rVV10 puts Cu's and Ag's filled d levels too high, so such a compound's gap is typically 1 to 2 eV too narrow, and can close."], "caution": "Some of these results are doubtful; see the notes after them.", "structure": {"cell": {"a": 14.218, "b": 7.155, "c": 5.977, "beta": 98.8}, "sites": [["K", "4i", 0.2041, 0, 0.7132], ["Cu", "4i", 0.4752, 0, 0.2728], ["Pd", "2a", 0, 0, 0], ["Br", "4i", 0.3099, 0, 0.2385], ["Br", "8j", 0.0767, 0.2384, 0.2616]], "relaxed_in": "r²SCAN+rVV10", "starting_structure": "a calculated one from the Alexandria database"}, "values": {"electron_mass_mₑ": 2.3, "electron_masses_by_direction_mₑ": {"along b": 1.0, "along c": 3.1, "normal to the bc plane": "over 50"}, "electron_density_of_states_mass_mₑ": 4.7, "effective_density_of_conduction_states_at_300_K_per_cm3": 2.6e+20, "conduction_bottom_at": "zone-boundary point k = (0.5, 0.5, −0.5)", "distance_to_the_next_conduction_band_eV": 2.87, "hole_mass_mₑ": 3.5, "hole_masses_by_direction_mₑ": {"at 10° from a": 2.4, "along b": 2.8, "at 10° from the normal to the ab plane": 12}, "hole_density_of_states_mass_mₑ": 4.3, "effective_density_of_valence_states_at_300_K_per_cm3": 2.2e+20, "valence_top_at": "zone-boundary point k = (0, 0, 0.5)", "distance_to_the_next_valence_band_eV": 0.02}, "ground_state": {"method": "r²SCAN+rVV10", "program": "dft", "energy_above_hull_meV_per_atom": 34, "magnetic_order": "none"}, "notes_on_the_results": {"notes": ["Electrons, whose edge lies at the zone-boundary point k = (0.5, 0.5, −0.5): 1.01 mₑ along b, 3.15 along c and 450 normal to the bc plane, with a harmonic mean of 2.30. Their density-of-states mass, with all bands and valleys, is 4.70 mₑ. At the edge's own wavevector, the next band lies 3.63 eV higher. Among the states within 0.1 eV of the edge, that vertical distance falls to about 2.87 eV.", "The gap of these bands, 0.66 eV, is well under HSE06's with spin–orbit coupling, 1.66, so their edges may be other states than the real ones, or have other shapes."], "on_the_method": {"known_error": "We have no test on bands as narrow as its holes', whose masses depend strongly on the functional, and whose real carriers often hop as small polarons."}}, "run_times": {"this_property": ["r²SCAN+rVV10 single point with band energies, 5 runs (11 atoms, 90 k-points): from 8 s (bands at 296 k-points) to 31 s (bands at 320 k-points) on 16 vCPUs, summing to 74 s.", "r²SCAN+rVV10 single point with band energies (11 atoms, 90 k-points, bands at 1 k-point): 20 s on 4 vCPUs (Intel Xeon).", "BoltzTraP2, band interpolation and Boltzmann transport (11 atoms, 6 bands, 575 irreducible k-points): 5 s on 4 vCPUs (AMD EPYC).", "Together these used 21 vCPU-minutes."]}}